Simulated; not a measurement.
{"formula": "YbIr2", "space_group": "Fd-3m", "property": "relaxed structure and formation energy", "method": {"name": "r²SCAN", "program": "our DFT code", "known_error": "On alloys and other crystals with few anions or none in our tests, it missed measured formation enthalpies by 0.05 eV per atom and volumes by 1.5% on average."}, "notes": ["A learned potential took the relaxation's first steps, and DFT finished it. No distortion of lower symmetry was looked for, except any that an order of spins or orbitals brings, so the crystal may be unstable against one.", "The values with spin–orbit coupling rest on a further run, with no atom moved and the spins started along c. All the others leave it out. In our tests on six compounds, our DFT code and VASP differed by 0.01 eV per atom on average in the coupling's effect on the formation energy.", "The hull is built from a list of measured and predicted phases of these elements, in the same method. Most of those were relaxed by a learned potential and then loosely by DFT, which in a few left the potential's cell as it was.", "In our tests the cohesive energies of 22 transition metals missed by 0.4 eV per atom on average, and a compound carries its elements' errors in proportion.", "The states at the Fermi level are averaged over about 0.1 eV.", "The formation energy is relative to fcc Yb and fcc Ir.", "Our list of phases has no other structure of this formula, so none was compared.", "r²SCAN binds trivalent Yb too weakly, by about 0.6 eV for each Yb atom beyond its usual error, and divalent YbCl₂ by 0.4, in our tests against measurement. It also puts Yb's filled 4f levels too high, which narrows the gap of a compound of divalent Yb or closes it."], "caution": "Some of these results are doubtful; see the notes after them.", "structure": {"origin_choice": 2, "cell": {"a": 7.498}, "sites": [["Yb", "8a", 0.125, 0.125, 0.125], ["Ir", "16d", 0.5, 0.5, 0.5]], "relaxed_in": "r²SCAN", "before_relaxation": {"source": "a measured one from the Crystallography Open Database", "space_group": "Fd-3m", "origin_choice": 2, "cell": {"a": 7.47}, "sites": [["Yb", "8a", 0.125, 0.125, 0.125], ["Ir", "16d", 0.5, 0.5, 0.5]]}}, "values": {"formation_energy_eV_per_atom": -0.735, "energy_above_hull_meV_per_atom": 0, "cohesive_energy_eV_per_atom": 6.16, "band_gap_eV": 0.0, "states_at_fermi_level_per_eV_per_atom": 1.95, "unenhanced_sommerfeld_coefficient_mJ_per_K2_per_mol_of_atoms": 4.6, "density_g_per_cm3": 17.57, "volume_Å3_per_atom": 17.57, "magnetic_order": "antiferromagnetic", "kind_of_order_is_decided_in_this_method": true, "net_moment_μB_per_formula_unit": 0.0, "formation_energy_with_spin_orbit_eV_per_atom": -0.779, "band_gap_with_spin_orbit_eV": 0.0, "states_at_fermi_level_with_spin_orbit_per_eV_per_atom": 2.89, "dimensions_of_bonding": 3, "is_polar": false, "nearest_neighbours_Å": {"Ir–Ir": 2.65, "Yb–Ir": 3.11}, "neighbours": {"Yb": "12 Ir at 3.11 Å and 4 Yb at 3.25 Å", "Ir": "6 Ir at 2.65 Å and 6 Yb at 3.11 Å [icosahedron]"}, "lowest_mixture_of_other_formulas": [{"formula": "YbIr3", "space_group": "P6_3/mmc", "share_of_atoms": 0.667, "formation_energy_eV_per_atom": -0.508, "structure_is_by_analogy": true}, {"formula": "YbIr", "space_group": "Pm-3m", "share_of_atoms": 0.333, "formation_energy_eV_per_atom": -0.631, "structure_is_from": "the Materials Project"}], "energy_above_that_mixture_meV_per_atom": -186}, "measured": ["Measured at an unlisted temperature: a = 7.470 Å (Revue de Chimie Minerale 13, 55, 1976; COD 1523888). The relaxed volume is 1.1% larger.", "Measured: volume 17.42 Å³/atom (diffraction).", "Measured: volume 17.37 Å³/atom (diffraction)."], "notes_on_the_results": {"notes": ["The relaxed crystal is itself among the listed phases, one from the Materials Project, and the Materials Project or the COD lists a sample in its space group.", "DFT often gives a metal weak moments that the real one lacks, so this one's may not be real.", "Spin–orbit coupling's change in the states at the Fermi level is so large that it may come from a sharp peak in the density of states, and is then unreliable.", "Spin–orbit coupling takes its largest spin moment from 0.43 to 0.23 μB."]}, "run_times": {"relaxation_and_ground_state": ["The learned potential PET-MAD, first guess at the structure, which DFT may not use (6 atoms): 12 s on 4 vCPUs (AMD EPYC).", "Our DFT code, r²SCAN single point, 8 runs: from 5 s (6 atoms, 432 k-points, light settings) to 3.0 min (6 atoms, 1,024 k-points, spin-polarised) on 4 vCPUs (AMD EPYC), summing to 8.7 min.", "Our DFT code, r²SCAN single point, 2 runs (12 atoms, spin-polarised): 36 s (216 k-points, light settings) and 2.8 min (512 k-points) on 16 vCPUs.", "Our DFT code, r²SCAN relaxation (6 atoms, 7×7×7 k-mesh, spin-polarised, 6 steps): 79 s on 4 vCPUs (AMD EPYC).", "Our DFT code, r²SCAN single point with band energies (12 atoms, 512 k-points, bands at 150 k-points, spin-polarised): 4.4 min on 16 vCPUs (Intel Xeon).", "Our DFT code, r²SCAN single point with density of states (12 atoms, 108 k-points, 864-point k-mesh for the density of states, spin-polarised): 41 s on 16 vCPUs (AMD EPYC).", "Our DFT code, r²SCAN+SOC single point with density of states (12 atoms, 108 k-points, 864-point k-mesh for the density of states): 1.8 h on 16 vCPUs (Intel Xeon).", "Together these used 31 vCPU-hours."]}}